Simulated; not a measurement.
{"step": "N–H → bare N + H on a nearby anion", "site": "a dangling bond on N, backed by two Ga and one Al", "place": "1.1 Å into the Al₀.₂₅Ga₀.₇₅N from interface 2, the N face, (000-1), of Al₀.₂₅Ga₀.₇₅N under Al₂O₃", "stack": "Al₂O₃ on Al₀.₂₅Ga₀.₇₅N(0001)", "series": ["the step X–H → bare X + H on a nearby anion (X is the site's own atom), at the dangling bonds in a stack of Al₂O₃ on Al₀.₂₅Ga₀.₇₅N(0001)", "X–H → bare X + H on a nearby anion (X is the site's own atom), at the dangling bond that H167 leaves in a stack of Al₂O₃ on Al₀.₂₅Ga₀.₇₅N(0001), and in stacks of the same bonding, by the channel's share of Al"], "model": "The clean cell has 285 atoms and is 11.5 × 11.5 Å in the plane. It repeats 13 Å of Al₀.₂₅Ga₀.₇₅N and 11 Å of amorphous Al₂O₃, with no vacuum. The cell is a periodic stack of 13 Å of Al₀.₂₅Ga₀.₇₅N(0001), at GaN's r²SCAN lattice in the plane, and 11 Å of amorphous Al₂O₃, of about 3.2 g/cm³. The alloy's Al atoms lie at random, while its band edges are those of an ordered crystal. The channel's two faces have 12 N–Al, 10 Ga–O, 4 Al–O, 3 N–H and 1 Ga–H bonds. The film has just enough oxygen to close every shell. The learned potentials NEP89 and PET-MAD melted the film and cooled it over about 110 ps, with restraints that kept the faces' chosen bonds, the layers and a small dipole, and hindered its crystallising. It was chosen from several such quenches for a clean gap and a weak field in the channel, in r²SCAN, as Al₂O₃ on GaN(0001), whose elements were then changed. r²SCAN made and undid 24 defects in it, to let it settle, and relaxed its atoms and its period. A real interface has many local structures, and this is only one model. The disorder of so small a cell leaves a built-in field of about 0.6 V/nm in the film, in HSE06, which shifts its levels with depth. The Al₂O₃ has partly ordered, following the crystal, with its O in five planes, so it is no true glass, though its band edges are taken as the glass's.", "method": "Plane-wave PAW DFT in our DFT code, with waves that fade out about a cutoff of 510 eV and end at 561, the one k-point (¼, ¼, ¼) and 0.01 eV of Gaussian smearing. A model of springs sketched routes for this step, with its possible partners and the sides from which they meet. A learned potential followed those, and proposed 3 routes. The meta-GGA r²SCAN took a single point at each one's top, and relaxed the ends of the lowest 2, with all atoms free in a fixed lattice. It ran a climbing-image nudged elastic band of five inner images on 1 of them. The screened hybrid HSE06 then relaxed that route's ends and band again. The values in the double range-separated hybrid HISS are single points on HSE06's structures. The values in the GGA RPBE are single points on r²SCAN's structures. The periodic images of each stage's fitted dipole are removed by this study's own model of layered dielectrics. Every functional's start, top and end were solved with a search for lower electronic states. This is one step at one site of one model, and another mechanism can be lower. The energies have no vibrations, tunnelling or temperature.", "known_errors": "Against 10 measured activation energies of H₂'s reaction with dangling bonds and of the H's loss, with zero-point terms, HSE06 was 0.35 eV off on average (16% of their size). That missed our marks, but beat predicting no change between like cases. The others' mean misses were: HISS 0.36 eV (17%), r²SCAN 0.39 eV (18%). At the Si and Ge of a channel, its barriers counted from H₂ in the gas were on average 0.33 eV too low (21%), and its energies to free an H atom 0.48 eV too high (18%). Some of the measured barriers count from H₂ dissolved in the oxide, which could move that first error by 0.1 eV (6%) either way. Those are all in Si, SiGe, SiC or SiO₂, and no other material's, passivant's or step's energy was checked. In 162 cases drawn at random, a wider search from another seed found a top over 0.1 eV lower in r²SCAN for 11, by up to 1.05 eV (65% of its barrier). In 124 cases, VASP's r²SCAN barrier on the same structures differed by 0.01 eV on average (0.9%).", "notes": ["In r²SCAN the end lies under 0.03 eV below the top, and so is hardly a minimum.", "In RPBE the top's final energy lies 0.02 eV under an end's, which stands for it."], "conventions": "The reaction energy is the end's less the start's. Each is this route's own local minimum, with the reactants or the products side by side, and their lowest form can lie well under it. Atoms keep their numbers in the clean stack, but for added ones and the site's own H, which follow those, and z runs across the layers. Each near atom is given in one periodic image, so a bond may cross the cell's edge. An IAO charge is an atom's charge in our DFT code's intrinsic atomic orbitals.", "bonds_in_HSE06": {"broken": ["N4–H286", "Al224–O245"], "formed": ["O245–H286"]}, "barrier_eV": {"HSE06": 2.15, "HISS": 2.28, "r²SCAN": 2.15, "RPBE": 2.06}, "reverse_barrier_eV": {"HSE06": 0.06, "HISS": 0.12, "r²SCAN": 0.03, "RPBE": 0.0}, "reaction_energy_eV": {"HSE06": 2.09, "HISS": 2.16, "r²SCAN": 2.12, "RPBE": 2.06}, "agreement_of_the_functionals": {"spread_of_the_barrier": "0.22 eV, or 10% of HSE06's barrier", "all_give_the_reaction_energy_one_sign": true}, "paths": {"HSE06": {"distance_along_it_angstrom": [0.0, 0.36, 0.71, 1.1, 1.46, 1.8, 2.2], "uncorrected_energy_eV": [0.0, 0.06, 0.33, 0.8, 1.56, 2.16, 2.1], "lengths_angstrom": {"N4–H286": [1.02, 1.02, 1.02, 1.04, 1.16, 1.54, 1.95], "Al224–O245": [1.94, 1.99, 2.22, 2.51, 2.7, 2.8, 2.69], "O245–H286": [2.83, 2.67, 2.38, 2.0, 1.56, 1.15, 1.02]}}, "r²SCAN": {"distance_along_it_angstrom": [0.0, 0.31, 0.67, 1.02, 1.39, 1.76, 2.11], "uncorrected_energy_eV": [0.0, 0.04, 0.29, 0.75, 1.54, 2.16, 2.13], "lengths_angstrom": {"N4–H286": [1.02, 1.02, 1.03, 1.04, 1.17, 1.59, 1.94], "Al224–O245": [1.94, 1.97, 2.17, 2.44, 2.64, 2.74, 2.63], "O245–H286": [2.82, 2.67, 2.37, 2.02, 1.57, 1.14, 1.03]}}}, "hydrogen's_vibrations_in_r²SCAN": {"moving_atoms_with_all_others_held": ["H286"], "harmonic_modes_per_cm": {"start": [911, 962, 3320], "top": [221, 1251, 1427], "end": [878, 1294, 2555]}, "note": "The top's unstable mode needs atoms that are held here, so it isn't among these, and the top's zero-point term keeps a mode too many.", "zero_point_energy_to_add_eV": {"barrier": {"H": -0.142, "D": -0.101}, "reverse_barrier": {"H": -0.113, "D": -0.08}, "reaction_energy": {"H": -0.029, "D": -0.02}}}, "rates": {"about": "Estimates as (kT/h) exp(−barrier/kT), with any zero-point term above, and with no entropy or tunnelling. They are for atoms that already lie as at that end, so the supply of a reactant isn't in them. A barrier under 0.15 eV has none, nor has a path with no top between its ends, or an end that is held or that lies over a dip. The isotope ratio is from the harmonic partition functions of the modes above. An error of 0.1 eV is a factor of 18 at 125 °C, and of 6 at 400 °C.", "forward at 125 °C": {"log10_per_second": {"HSE06": -12.5, "HISS": -14.1, "r²SCAN": -12.5, "RPBE": -11.4}, "spread_in_decades": 2.7, "rate_over_that_with_D_for_every_moving_H": 2.8}, "forward at 400 °C": {"log10_per_second": {"HSE06": -1.9, "HISS": -2.9, "r²SCAN": -1.9, "RPBE": -1.2}, "spread_in_decades": 1.7, "rate_over_that_with_D_for_every_moving_H": 1.7}}, "electrons_in_HSE06": {"gap of Al₀.₂₅Ga₀.₇₅N, eV": 3.71, "start": {"iao_charges": {"H286": 0.31, "N4": -0.87, "O245": -0.89}}, "top": {"iao_charges": {"H286": 0.35, "N4": -0.94, "O245": -0.81}}, "end": {"iao_charges": {"H286": 0.39, "N4": -0.98, "O245": -0.77}, "localised orbitals over the valence edge of Al₀.₂₅Ga₀.₇₅N": [{"eV": 0.29, "spin": "both", "filling": 1.0, "largest_shares": {"N4": 0.5}}]}}, "ends_in_HSE06": {"start": [{"atom": "H286", "bonds_angstrom": {"N4": 1.02}}, {"atom": "N4", "bonds_angstrom": {"H286": 1.02, "Al22": 1.905, "Ga19": 1.961, "Ga18": 1.968}, "bond_angles_degrees": [104.7, 106.2, 108.5, 110.0, 113.2, 113.6]}, {"atom": "O245", "bonds_angstrom": {"Al280": 1.755, "Al223": 1.784, "Al224": 1.943}, "bond_angles_degrees": [111.8, 113.1, 127.4]}], "end": [{"atom": "H286", "bonds_angstrom": {"O245": 1.016}}, {"atom": "N4", "bonds_angstrom": {"Al22": 1.839, "Ga18": 1.897, "Ga19": 1.91}, "bond_angles_degrees": [107.0, 110.5, 114.7]}, {"atom": "O245", "bonds_angstrom": {"H286": 1.016, "Al280": 1.812, "Al223": 1.856}, "bond_angles_degrees": [103.2, 103.2, 126.4]}]}, "near_atoms_in_HSE06_angstrom": {"start": {"H286": [-0.75, 0.74, 0.37], "O245": [0.93, -0.87, -1.23], "N4": [-0.72, 0.72, 1.39], "Al280": [2.35, -0.1, -0.55], "Al223": [0.12, -2.36, -0.66], "Al22": [1.03, 1.21, 1.96], "Ga18": [-1.23, -1.11, 1.91], "N8": [2.26, -0.07, 1.31], "N3": [0.08, -2.37, 1.23], "O242": [-0.07, 2.67, -1.06], "O264": [-2.79, 0.37, -0.95], "O190": [-1.57, -2.38, -1.19], "O205": [-0.43, 0.65, -3.05], "O270": [2.7, 1.64, -0.81], "Ga19": [-2.1, 1.99, 1.96], "Al224": [0.81, -0.69, -3.17], "O172": [-0.01, -2.32, -3.19], "O198": [3.67, -1.23, -0.98], "O235": [2.53, 0.01, -3.11], "O243": [1.29, -3.71, -0.98], "N37": [0.94, 1.2, 3.84], "O265": [2.67, -2.72, -2.88]}, "top, those over 0.1 Å from the start": {"H286": [0.0, 0.0, 0.0], "O245": [0.63, -0.61, -0.75], "N4": [-0.62, 0.61, 1.28], "Al280": [2.31, -0.06, -0.46], "Al223": [0.07, -2.34, -0.55], "Ga19": [-1.99, 1.87, 1.85], "Al224": [0.69, -0.58, -3.55], "O172": [0.03, -2.19, -3.2], "O235": [2.39, -0.02, -3.11]}, "end, those over 0.1 Å from the start": {"H286": [0.1, -0.1, -0.29], "O245": [0.7, -0.68, -0.86], "Al280": [2.36, -0.06, -0.46], "Al223": [0.07, -2.4, -0.56], "Ga19": [-2.01, 1.89, 1.89], "Al224": [0.7, -0.59, -3.55], "O172": [0.03, -2.21, -3.21], "O235": [2.4, -0.02, -3.11]}}, "other_routes_in_r²SCAN": ["Its end relaxed to the start's bonds, or most of the way."], "run_times": ["r²SCAN relaxation in our DFT code (285 atoms): 55 s on 16 vCPUs (AMD EPYC).", "r²SCAN single point with a search for lower states in our DFT code, 4 runs (285 atoms): 111 to 445 s each on 16 vCPUs (AMD EPYC, Intel Xeon, Intel Xeon 6975P-C).", "sketches of the reaction's routes from a model of springs: 6 s on 2 vCPUs (AMD EPYC).", "searches for saddles and their ends with a learned potential, and not DFT (285 atoms): 14 s on one shared H100.", "r²SCAN single point in our DFT code, 3 runs (285 atoms): 50 to 56 s each on 16 vCPUs (AMD EPYC, Intel Xeon).", "r²SCAN relaxation of a reaction's end in our DFT code, 4 runs (285 atoms): 134 to 176 s each on 16 vCPUs (AMD EPYC, AMD EPYC 9755, Intel Xeon, Intel Xeon Platinum 8259CL).", "r²SCAN elastic band in our DFT code (285 atoms): 532 s on 16 vCPUs (AMD EPYC).", "HSE06 relaxation in our DFT code (285 atoms): 322 s on 16 vCPUs (AMD EPYC).", "HSE06 single point with a search for lower states in our DFT code (285 atoms): 36 s on one H200.", "HSE06 relaxation of a reaction's end in our DFT code, 2 runs (285 atoms): 222 to 346 s each on 16 vCPUs (AMD EPYC, Intel Xeon).", "HSE06 elastic band in our DFT code (285 atoms): 3,041 s on 32 vCPUs (Intel Xeon).", "HSE06 single point with a search for lower states in our DFT code, 3 runs (285 atoms): 802 to 1,151 s each on 32 vCPUs (AMD EPYC, Intel Xeon).", "HISS single point with a search for lower states in our DFT code, 3 runs (285 atoms): 701 to 1,737 s each on 32 vCPUs (AMD EPYC, AMD EPYC 9755, Intel Xeon).", "HISS single point with a search for lower states in our DFT code (285 atoms): 59 s on one H200.", "RPBE single point with a search for lower states in our DFT code, 4 runs (285 atoms): 125 to 294 s each on 16 vCPUs (AMD EPYC, Intel Xeon).", "r²SCAN displacements of hydrogen in our DFT code, 3 runs (285 atoms): 194 to 345 s each on 16 vCPUs (AMD EPYC, Intel Xeon)."]}